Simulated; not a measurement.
{"formula": "LaRuPO", "space_group": "P4/nmm", "property": "band gap", "method": {"name": "HSE06, without phonons or spin–orbit coupling", "program": "dft", "known_error": "In our tests HSE06 closed several narrow gaps, of up to 0.3 eV, and an optical one of 0.75 eV. A zero can also be false where the real crystal has a lower symmetry."}, "notes": ["The calculation keeps the crystal's symmetry, so it could miss a gap that needs orbitals or charges to order, or atoms to pair."], "structure": {"origin_choice": 2, "cell": {"a": 4.043, "c": 8.524}, "sites": [["La", "2c", 0.25, 0.25, 0.3553], ["Ru", "2a", 0.75, 0.25, 0], ["P", "2c", 0.25, 0.25, 0.8653], ["O", "2b", 0.75, 0.25, 0.5]], "relaxed_in": "r²SCAN", "starting_structure": "a calculated one, made by putting other elements into a structure from the Materials Project or the Crystallography Open Database and relaxing it with the learned potential PET-OMat"}, "values": {"band_gap_eV": 0.0}, "measured": ["Measured: band gap 0 eV (ZrCuSiAs type, a metal, no gap)."], "ground_state": {"method": "r²SCAN", "program": "dft", "energy_above_hull_meV_per_atom": 0, "band_gap_eV": 0.0, "magnetic_order": "none"}, "run_times": {"this_property": ["HSE06 single point with band energies (8 atoms, 128 k-points, bands at 1 k-point): 17 s on 16 vCPUs (AMD EPYC).", "HSE06 single point (8 atoms, 128 k-points): 16 s on 16 vCPUs (AMD EPYC).", "Together these used 8.8 vCPU-minutes."]}}